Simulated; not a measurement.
{"formula": "Eu3Pt7B2", "space_group": "R-3m", "property": "Bader charges", "method": {"name": "r²SCAN, with Bader's analysis of the density", "program": "our DFT code", "known_error": "In our tests on over 100 crystals, our DFT code's and VASP's mean charges of an element differed by 0.01 e in the median, and by about 0.3 e at most, in perchlorates, where our DFT code's match a calculation with all the electrons."}, "notes": ["Sites are numbered by element in the order of the structure's list, and are given only where an element's atoms differ by 0.05 e or more.", "A Bader charge is not an oxidation state: in a salt it's usually smaller, and in an alloy it also counts how the atoms share the space.", "Our own script averages the atoms' charges, and gives any maximum of the density on a bond between two like atoms of a non-metal or metalloid to those atoms.", "Electrons between the atoms, as in an electride, count as an atom's unless the density has a maximum there.", "The values leave out spin–orbit coupling.", "The remaining notes are on the crystal's structure and ground state.", "r²SCAN puts Eu's filled 4f levels too high, which narrows the gap of a compound of divalent Eu or closes it, and its volume can be 5% too small.", "r²SCAN can choose the wrong magnetic order in a metal."], "caution": "The crystal's structure or ground state is in some doubt; see the notes after the results.", "structure": {"cell": {"a": 5.549, "c": 22.975}, "sites": [["Eu", "3a", 0, 0, 0], ["Eu", "6c", 0, 0, 0.1439], ["Pt", "3b", 0, 0, 0.5], ["Pt", "18h", 0.1655, 0.8345, 0.3988], ["B", "6c", 0, 0, 0.3311]], "relaxed_in": "r²SCAN", "starting_structure": "a measured one from the Crystallography Open Database"}, "values": {"mean_charges_e": {"Eu": 1.37, "Pt": -0.68, "B": 0.32}, "charges_of_unlike_sites_e": {"Eu1": 1.42, "Eu2": 1.35, "Pt1": -0.78, "Pt2": -0.66}, "mean_basin_volumes_Å3": {"Eu": 17.7, "Pt": 19.8, "B": 6.3}}, "ground_state": {"method": "r²SCAN", "program": "our DFT code", "energy_above_hull_meV_per_atom": 0, "magnetic_order": "ferromagnetic"}, "notes_on_the_results": {"notes": ["The remaining notes are on the crystal's structure and ground state.", "Spin–orbit coupling takes the ground state's density of states at the Fermi level from 0.56 to 1.15 per eV per atom. So large a change may come from a sharp peak, and is then unreliable."]}, "run_times": {"this_property": ["Our DFT code, r²SCAN single point with Bader charges (12 atoms, 784 k-points, spin-polarised): 55 s on 16 vCPUs (AMD EPYC)."]}}